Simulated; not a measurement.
{"material": "monolayer SnO on AuIn₂(111)", "family": "contacts to monolayer semiconductors", "design": {"channel": "SnO", "contact": "AuIn2", "face": null}, "system": "monolayer SnO on AuIn₂(111)", "channel": "SnO", "contact": "AuIn₂", "contact_structure": "fluorite", "contact_face": "(111)", "method": "One unstrained sheet on a slab of the contact, relaxed in r²SCAN+rVV10 by our DFT code, with 0.1 eV of Gaussian smearing, from a structure that the learned potential PET-MAD had chosen and relaxed. The free sheet's HSE06 band edges, with spin–orbit shifts from r²SCAN in VASP, are placed by the electrostatic potential at the sheet's innermost atoms. The values are the cells' weighted mean.", "check_against_measurements": {"summary": "Against published spectra of 18 monolayers on clean conductors (such as those of Bruix et al.), hole barriers were 0.20 eV off (root mean square, and 0.64 at worst), and the change from one channel to another 0.13 eV off, while three monolayer transistors' electron barriers (Xing et al. and Liu et al.) were 0.16 to 0.63 eV under the calculated ones. The change from one contact to another is much less sure: in those spectra it was 0.23 eV off, no better than predicting no change (0.20), and in devices, mostly of thicker flakes that were calculated as one sheet, it was 0.34 eV off against 0.42, a gain that rests on one laboratory's series, with only 5 of 14 large calculated changes measured at half their size or more. One more measured contact gave no result, as its relaxation didn't settle. A later comparison, with one spectrum each of MoSSe, WSSe, PtTe₂, phosphorene, arsenene and PbI₂ (such as that of Sakano et al.), was worse: their hole barriers were 0.38 eV off (0.73 for phosphorene), and a change of channel 0.41 eV, against 0.73 for predicting none. Beyond those, only the dichalcogenides of Mo and W, PtSe₂, InSe and GaSe were compared. The other properties, the metallic compounds and most of the other contacts weren't.", "properties": {"electron barrier": {"bar": "missed, with an error of 0.23 eV in a change of contact in spectra, against 0.20 for predicting no change, though it met the bar in devices and, over all the spectra, for a change of channel", "least_change_taken_as_resolved": "0.45 eV"}, "hole barrier": {"bar": "missed, with an error of 0.23 eV in a change of contact in spectra, against 0.20 for predicting no change, though it met the bar in devices and, over all the spectra, for a change of channel", "least_change_taken_as_resolved": "0.45 eV"}}, "failed": {"a barrier's change between two contacts, against spectra": "an error in a change of 0.23 eV, against a bar of 0.40 and 0.20 for predicting no change, though it beat that against devices"}}, "limits": "This is an ideal, clean and static contact to an undoped sheet, unlike a metal that is evaporated straight onto one. The free sheet's edges are moved rigidly, which leaves out the contact's screening of the gap and the mixing of their states. Barriers read from transistors can be far lower. Only pure Fe, Co and Ni have spin, and no charge density wave is looked for, though a contact's free top layer can relax into one. The sheet can shift one thin slab's work function by up to about 0.3 eV.", "caution": "Some of these results are doubtful; see the notes after them.", "definitions": "The electron barrier is the sheet's conduction edge less the Fermi level, and the hole barrier the Fermi level less its valence edge. The spacing is between the two facing planes of atoms. The work of separation parts the two without letting either relax.", "free_sheet": {"structure": "litharge type", "lattice_A": [3.755, 3.755], "ionisation_energy_eV": 6.131, "electron_affinity_eV": 2.143}, "values": {"electron_barrier_eV": 1.666, "hole_barrier_eV": 2.323, "work_function_of_slab_underside_eV": 4.166, "vacuum_level_change_on_adding_sheet_eV": -0.315, "rigid_work_of_separation_J_per_m2": 0.443, "spacing_between_outer_planes_A": 2.746}, "cells": [{"contact_thickness": "9 planes", "contact_strains": [-0.0037, -0.0414], "area_A2": 211.49, "weight": 0.5, "values": {"electron_barrier_eV": 1.673, "hole_barrier_eV": 2.315, "work_function_of_slab_underside_eV": 4.146, "vacuum_level_change_on_adding_sheet_eV": -0.284, "rigid_work_of_separation_J_per_m2": 0.416, "spacing_between_outer_planes_A": 2.777}, "largest_force_eV_per_A": 0.02, "structure_from_learned_potential": {"cell_A": [[3.755, 15.019, 0.0], [-15.019, -3.755, 0.0], [0.0, 0.0, 29.193]], "symbols": ["Sn", "Sn", "O", "O", "Sn", "Sn", "O", "O", "Sn", "Sn", "O", "O", "Sn", "Sn", "O", "O", "Sn", "Sn", "O", "O", "Sn", "Sn", "O", "O", "Sn", "Sn", "O", "O", "Sn", "Sn", "O", "O", "Sn", "Sn", "O", "O", "Sn", "Sn", "O", "O", "Sn", "Sn", "O", "O", "Sn", "Sn", "O", "O", "Sn", "Sn", "O", "O", "Sn", "Sn", "O", "O", "Sn", "Sn", "O", "O", "In", "In", "In", "In", "In", "In", "In", "In", "In", "In", "In", "In", "Au", "Au", "Au", "Au", "Au", "Au", "Au", "Au", "Au", "Au", "Au", "Au", "In", "In", "In", "In", "In", "In", "In", "In", "In", "In", "In", "In", "In", "In", "In", "In", "In", "In", "In", "In", "In", "In", "In", "In", "Au", "Au", "Au", "Au", "Au", "Au", "Au", "Au", "Au", "Au", "Au", "Au", "In", "In", "In", "In", "In", "In", "In", "In", "In", "In", "In", "In", "In", "In", "In", "In", "In", "In", "In", "In", "In", "In", "In", "In", "Au", "Au", "Au", "Au", "Au", "Au", "Au", "Au", "Au", "Au", "Au", "Au", "In", "In", "In", "In", "In", "In", "In", "In", "In", "In", "In", "In"], "positions_A": [[-12.715, -0.433, 22.131], [-10.76, 1.405, 19.807], [-12.674, 1.426, 20.924], [-10.789, -0.462, 21.049], [-12.716, 3.351, 22.017], [-10.768, 5.132, 19.653], [-12.676, 5.2, 20.761], [-10.784, 3.318, 20.933], [-12.636, 7.018, 22.025], [-10.855, 8.957, 19.636], [-12.688, 8.933, 20.895], [-10.796, 7.059, 20.787], [-8.909, -0.456, 22.193], [-7.072, 1.451, 19.807], [-8.9, 1.426, 21.056], [-7.035, -0.456, 20.96], [-8.929, 3.351, 22.144], [-7.043, 5.166, 19.75], [-8.896, 5.194, 20.892], [-7.022, 3.323, 20.973], [-8.955, 7.108, 21.987], [-7.045, 8.982, 19.703], [-8.956, 8.986, 20.743], [-7.054, 7.125, 20.809], [-8.951, 10.775, 22.076], [-7.057, 12.73, 19.798], [-8.927, 12.674, 20.963], [-7.028, 10.793, 20.936], [-5.128, -0.461, 22.065], [-3.329, 1.436, 19.703], [-5.132, 1.427, 20.945], [-3.294, -0.474, 20.791], [-5.111, 3.354, 22.073], [-3.297, 5.243, 19.614], [-5.178, 5.228, 20.903], [-3.323, 3.354, 20.735], [-5.167, 7.086, 22.03], [-3.243, 8.929, 19.738], [-5.13, 8.95, 20.787], [-3.273, 7.076, 20.874], [-5.143, 10.788, 22.058], [-3.325, 12.742, 19.776], [-5.149, 12.697, 20.952], [-3.283, 10.834, 20.798], [-1.433, -0.431, 22.042], [0.489, 1.425, 19.744], [-1.466, 1.447, 20.806], [0.428, -0.43, 20.923], [-1.441, 3.357, 21.971], [0.536, 5.166, 19.63], [-1.392, 5.192, 20.763], [0.47, 3.289, 20.867], [-1.359, 7.025, 22.008], [0.457, 8.962, 19.619], [-1.419, 8.952, 20.909], [0.463, 7.076, 20.752], [-1.41, 10.817, 22.051], [0.484, 12.654, 19.747], [-1.418, 12.695, 20.806], [0.461, 10.829, 20.921], [0.015, -0.086, 17.002], [1.947, 7.436, 17.073], [-1.2, 4.327, 17.027], [-4.325, 1.21, 16.847], [-7.472, -1.915, 16.815], [0.675, 11.834, 16.848], [-2.448, 8.713, 16.841], [-5.551, 5.614, 16.996], [-8.742, 2.514, 17.072], [-11.901, -0.647, 17.069], [-6.842, 9.956, 16.838], [-9.96, 6.827, 17.02], [-3.735, 3.736, 15.873], [-1.851, 11.242, 15.896], [-4.987, 8.101, 15.881], [-8.101, 4.985, 15.866], [-11.226, 1.838, 15.853], [-6.879, 0.624, 15.903], [-10.01, -2.508, 15.899], [-9.37, 9.368, 15.877], [-12.476, 6.216, 15.91], [-0.583, 6.844, 15.91], [-14.373, -1.286, 15.867], [-2.471, -0.643, 15.885], [-1.877, 1.877, 14.859], [0.0, 9.387, 14.859], [-3.129, 6.258, 14.859], [-6.258, 3.129, 14.859], [-9.387, 0.0, 14.859], [-5.006, -1.252, 14.859], [-4.381, 10.639, 14.859], [-7.51, 7.51, 14.859], [-10.639, 4.381, 14.859], [1.252, 5.006, 14.859], [-12.516, -3.129, 14.859], [-11.89, 8.761, 14.859], [-9.387, 9.387, 12.991], [-11.265, 1.877, 12.991], [0.626, 2.503, 12.991], [-2.503, -0.626, 12.991], [-1.877, 11.265, 12.991], [2.503, 10.013, 12.991], [-0.626, 6.884, 12.991], [-3.755, 3.755, 12.991], [-6.884, 0.626, 12.991], [-10.013, -2.503, 12.991], [-5.006, 8.136, 12.991], [-8.136, 5.006, 12.991], [-1.877, 1.877, 11.95], [0.0, 9.387, 11.95], [-3.129, 6.258, 11.95], [-6.258, 3.129, 11.95], [-9.387, 0.0, 11.95], [-5.006, -1.252, 11.95], [-4.381, 10.639, 11.95], [-7.51, 7.51, 11.95], [-10.639, 4.381, 11.95], [1.252, 5.006, 11.95], [-12.516, -3.129, 11.95], [-11.89, 8.761, 11.95], [0.0, 0.0, 10.876], [1.877, 7.51, 10.876], [-1.252, 4.381, 10.876], [-4.381, 1.252, 10.876], [-7.51, -1.877, 10.876], [0.626, 11.89, 10.876], [-2.503, 8.761, 10.876], [-5.632, 5.632, 10.876], [-8.761, 2.503, 10.876], [-11.89, -0.626, 10.876], [-6.884, 10.013, 10.876], [-10.013, 6.884, 10.876], [-7.51, 7.51, 9.05], [-9.387, 0.0, 9.05], [-8.761, 11.89, 9.05], [3.129, 12.516, 9.05], [0.0, 9.387, 9.05], [-10.639, 4.381, 9.05], [1.252, 5.006, 9.05], [-1.877, 1.877, 9.05], [-5.006, -1.252, 9.05], [-4.381, 10.639, 9.05], [-3.129, 6.258, 9.05], [-6.258, 3.129, 9.05], [0.0, 0.0, 7.935], [1.877, 7.51, 7.935], [-1.252, 4.381, 7.935], [-4.381, 1.252, 7.935], [-7.51, -1.877, 7.935], [0.626, 11.89, 7.935], [-2.503, 8.761, 7.935], [-5.632, 5.632, 7.935], [-8.761, 2.503, 7.935], [-11.89, -0.626, 7.935], [-6.884, 10.013, 7.935], [-10.013, 6.884, 7.935], [-9.387, 9.387, 7.0], [-11.265, 1.877, 7.0], [0.626, 2.503, 7.0], [-2.503, -0.626, 7.0], [-1.877, 11.265, 7.0], [2.503, 10.013, 7.0], [-0.626, 6.884, 7.0], [-3.755, 3.755, 7.0], [-6.884, 0.626, 7.0], [-10.013, -2.503, 7.0], [-5.006, 8.136, 7.0], [-8.136, 5.006, 7.0]]}, "structure_after_dft": {"cell_A": [[3.755, 15.019, 0.0], [-15.019, -3.755, 0.0], [0.0, 0.0, 29.193]], "symbols": ["Sn", "Sn", "O", "O", "Sn", "Sn", "O", "O", "Sn", "Sn", "O", "O", "Sn", "Sn", "O", "O", "Sn", "Sn", "O", "O", "Sn", "Sn", "O", "O", "Sn", "Sn", "O", "O", "Sn", "Sn", "O", "O", "Sn", "Sn", "O", "O", "Sn", "Sn", "O", "O", "Sn", "Sn", "O", "O", "Sn", "Sn", "O", "O", "Sn", "Sn", "O", "O", "Sn", "Sn", "O", "O", "Sn", "Sn", "O", "O", "In", "In", "In", "In", "In", "In", "In", "In", "In", "In", "In", "In", "Au", "Au", "Au", "Au", "Au", "Au", "Au", "Au", "Au", "Au", "Au", "Au", "In", "In", "In", "In", "In", "In", "In", "In", "In", "In", "In", "In", "In", "In", "In", "In", "In", "In", "In", "In", "In", "In", "In", "In", "Au", "Au", "Au", "Au", "Au", "Au", "Au", "Au", "Au", "Au", "Au", "Au", "In", "In", "In", "In", "In", "In", "In", "In", "In", "In", "In", "In", "In", "In", "In", "In", "In", "In", "In", "In", "In", "In", "In", "In", "Au", "Au", "Au", "Au", "Au", "Au", "Au", "Au", "Au", "Au", "Au", "Au", "In", "In", "In", "In", "In", "In", "In", "In", "In", "In", "In", "In"], "positions_A": [[-12.707, -0.452, 22.097], [-10.732, 1.368, 19.764], [-12.643, 1.402, 20.917], [-10.766, -0.496, 21.038], [-12.69, 3.325, 21.974], [-10.761, 5.069, 19.569], [-12.663, 5.173, 20.721], [-10.766, 3.279, 20.915], [-12.588, 6.969, 21.998], [-10.886, 8.938, 19.574], [-12.68, 8.909, 20.929], [-10.791, 7.024, 20.716], [-8.901, -0.456, 22.188], [-7.046, 1.438, 19.784], [-8.867, 1.406, 21.035], [-7.009, -0.474, 20.978], [-8.912, 3.342, 22.099], [-7.032, 5.165, 19.704], [-8.886, 5.169, 20.852], [-6.992, 3.306, 20.928], [-8.974, 7.091, 21.916], [-7.037, 8.99, 19.699], [-8.984, 8.997, 20.682], [-7.075, 7.132, 20.775], [-8.981, 10.759, 22.035], [-7.04, 12.706, 19.787], [-8.912, 12.649, 20.926], [-7.02, 10.758, 20.96], [-5.109, -0.453, 22.089], [-3.33, 1.43, 19.696], [-5.099, 1.417, 20.958], [-3.277, -0.482, 20.805], [-5.098, 3.374, 22.034], [-3.28, 5.278, 19.57], [-5.193, 5.251, 20.884], [-3.336, 3.379, 20.68], [-5.179, 7.075, 22.028], [-3.214, 8.918, 19.791], [-5.127, 8.931, 20.806], [-3.252, 7.071, 20.931], [-5.15, 10.765, 22.091], [-3.295, 12.707, 19.839], [-5.126, 12.668, 20.989], [-3.258, 10.804, 20.877], [-1.42, -0.428, 22.028], [0.493, 1.422, 19.7], [-1.475, 1.465, 20.775], [0.406, -0.416, 20.888], [-1.432, 3.367, 21.913], [0.588, 5.152, 19.562], [-1.366, 5.185, 20.713], [0.487, 3.276, 20.848], [-1.31, 6.979, 21.996], [0.46, 8.952, 19.603], [-1.391, 8.927, 20.958], [0.486, 7.056, 20.717], [-1.37, 10.779, 22.108], [0.49, 12.625, 19.792], [-1.397, 12.669, 20.884], [0.483, 10.803, 20.96], [0.029, -0.092, 16.91], [1.952, 7.437, 17.04], [-1.226, 4.328, 16.97], [-4.334, 1.216, 16.822], [-7.459, -1.927, 16.831], [0.661, 11.833, 16.847], [-2.447, 8.726, 16.845], [-5.535, 5.603, 16.91], [-8.784, 2.538, 17.031], [-11.926, -0.596, 17.037], [-6.848, 9.966, 16.819], [-9.96, 6.861, 16.964], [-3.735, 3.727, 15.819], [-1.854, 11.242, 15.856], [-4.981, 8.106, 15.849], [-8.108, 4.987, 15.822], [-11.244, 1.859, 15.803], [-6.886, 0.618, 15.883], [-10.006, -2.5, 15.885], [-9.36, 9.369, 15.819], [-12.485, 6.226, 15.866], [-0.593, 6.853, 15.868], [-14.373, -1.277, 15.821], [-2.474, -0.652, 15.85], [-1.877, 1.877, 14.868], [0.0, 9.387, 14.868], [-3.129, 6.258, 14.868], [-6.258, 3.129, 14.868], [-9.387, 0.0, 14.868], [-5.006, -1.252, 14.868], [-4.381, 10.639, 14.868], [-7.51, 7.51, 14.868], [-10.639, 4.381, 14.868], [1.252, 5.006, 14.868], [-12.516, -3.129, 14.868], [-11.89, 8.761, 14.868], [-9.387, 9.387, 12.982], [-11.265, 1.877, 12.982], [0.626, 2.503, 12.982], [-2.503, -0.626, 12.982], [-1.877, 11.265, 12.982], [2.503, 10.013, 12.982], [-0.626, 6.884, 12.982], [-3.755, 3.755, 12.982], [-6.884, 0.626, 12.982], [-10.013, -2.503, 12.982], [-5.006, 8.136, 12.982], [-8.136, 5.006, 12.982], [-1.877, 1.877, 11.964], [0.0, 9.387, 11.964], [-3.129, 6.258, 11.964], [-6.258, 3.129, 11.964], [-9.387, 0.0, 11.964], [-5.006, -1.252, 11.964], [-4.381, 10.639, 11.964], [-7.51, 7.51, 11.964], [-10.639, 4.381, 11.964], [1.252, 5.006, 11.964], [-12.516, -3.129, 11.964], [-11.89, 8.761, 11.964], [0.0, 0.0, 10.904], [1.877, 7.51, 10.904], [-1.252, 4.381, 10.904], [-4.381, 1.252, 10.904], [-7.51, -1.877, 10.904], [0.626, 11.89, 10.904], [-2.503, 8.761, 10.904], [-5.632, 5.632, 10.904], [-8.761, 2.503, 10.904], [-11.89, -0.626, 10.904], [-6.884, 10.013, 10.904], [-10.013, 6.884, 10.904], [-7.51, 7.51, 9.07], [-9.387, 0.0, 9.07], [-8.761, 11.89, 9.07], [3.129, 12.516, 9.07], [0.0, 9.387, 9.07], [-10.639, 4.381, 9.07], [1.252, 5.006, 9.07], [-1.877, 1.877, 9.07], [-5.006, -1.252, 9.07], [-4.381, 10.639, 9.07], [-3.129, 6.258, 9.07], [-6.258, 3.129, 9.07], [0.0, 0.0, 8.029], [1.877, 7.51, 8.029], [-1.252, 4.381, 8.029], [-4.381, 1.252, 8.029], [-7.51, -1.877, 8.029], [0.626, 11.89, 8.029], [-2.503, 8.761, 8.029], [-5.632, 5.632, 8.029], [-8.761, 2.503, 8.029], [-11.89, -0.626, 8.029], [-6.884, 10.013, 8.029], [-10.013, 6.884, 8.029], [-9.387, 9.387, 6.976], [-11.265, 1.877, 6.976], [0.626, 2.503, 6.976], [-2.503, -0.626, 6.976], [-1.877, 11.265, 6.976], [2.503, 10.013, 6.976], [-0.626, 6.884, 6.976], [-3.755, 3.755, 6.976], [-6.884, 0.626, 6.976], [-10.013, -2.503, 6.976], [-5.006, 8.136, 6.976], [-8.136, 5.006, 6.976]]}}, {"contact_thickness": "12 planes", "contact_strains": [-0.0037, -0.0414], "area_A2": 211.49, "weight": 0.5, "values": {"electron_barrier_eV": 1.658, "hole_barrier_eV": 2.33, "work_function_of_slab_underside_eV": 4.186, "vacuum_level_change_on_adding_sheet_eV": -0.347, "rigid_work_of_separation_J_per_m2": 0.47, "spacing_between_outer_planes_A": 2.715}, "largest_force_eV_per_A": 0.031, "structure_from_learned_potential": {"cell_A": [[3.755, 15.019, 0.0], [-15.019, -3.755, 0.0], [0.0, 0.0, 33.12]], "symbols": ["Sn", "Sn", "O", "O", "Sn", "Sn", "O", "O", "Sn", "Sn", "O", "O", "Sn", "Sn", "O", "O", "Sn", "Sn", "O", "O", "Sn", "Sn", "O", "O", "Sn", "Sn", "O", "O", "Sn", "Sn", "O", "O", "Sn", "Sn", "O", "O", "Sn", "Sn", "O", "O", "Sn", "Sn", "O", "O", "Sn", "Sn", "O", "O", "Sn", "Sn", "O", "O", "Sn", "Sn", "O", "O", "Sn", "Sn", "O", "O", "In", "In", "In", "In", "In", "In", "In", "In", "In", "In", "In", "In", "Au", "Au", "Au", "Au", "Au", "Au", "Au", "Au", "Au", "Au", "Au", "Au", "In", "In", "In", "In", "In", "In", "In", "In", "In", "In", "In", "In", "In", "In", "In", "In", "In", "In", "In", "In", "In", "In", "In", "In", "Au", "Au", "Au", "Au", "Au", "Au", "Au", "Au", "Au", "Au", "Au", "Au", "In", "In", "In", "In", "In", "In", "In", "In", "In", "In", "In", "In", "In", "In", "In", "In", "In", "In", "In", "In", "In", "In", "In", "In", "Au", "Au", "Au", "Au", "Au", "Au", "Au", "Au", "Au", "Au", "Au", "Au", "In", "In", "In", "In", "In", "In", "In", "In", "In", "In", "In", "In", "In", "In", "In", "In", "In", "In", "In", "In", "In", "In", "In", "In", "Au", "Au", "Au", "Au", "Au", "Au", "Au", "Au", "Au", "Au", "Au", "Au", "In", "In", "In", "In", "In", "In", "In", "In", "In", "In", "In", "In"], "positions_A": [[-12.729, -0.427, 26.062], [-10.775, 1.418, 23.74], [-12.69, 1.434, 24.859], [-10.803, -0.452, 24.978], [-12.733, 3.362, 25.946], [-10.776, 5.142, 23.589], [-12.69, 5.211, 24.688], [-10.796, 3.33, 24.871], [-12.651, 7.025, 25.955], [-10.866, 8.963, 23.567], [-12.703, 8.938, 24.822], [-10.806, 7.069, 24.724], [-8.922, -0.446, 26.12], [-7.085, 1.462, 23.735], [-8.912, 1.437, 24.986], [-7.051, -0.447, 24.882], [-8.937, 3.361, 26.078], [-7.052, 5.177, 23.683], [-8.903, 5.205, 24.83], [-7.03, 3.332, 24.904], [-8.962, 7.121, 25.92], [-7.052, 8.993, 23.634], [-8.965, 8.996, 24.67], [-7.061, 7.137, 24.741], [-8.962, 10.782, 26.007], [-7.07, 12.738, 23.728], [-8.94, 12.681, 24.892], [-7.038, 10.803, 24.866], [-5.148, -0.456, 25.995], [-3.345, 1.436, 23.635], [-5.147, 1.432, 24.874], [-3.311, -0.471, 24.728], [-5.12, 3.361, 26.002], [-3.31, 5.25, 23.54], [-5.187, 5.237, 24.836], [-3.338, 3.357, 24.657], [-5.173, 7.097, 25.961], [-3.256, 8.941, 23.664], [-5.14, 8.961, 24.72], [-3.285, 7.086, 24.796], [-5.154, 10.799, 25.988], [-3.34, 12.749, 23.703], [-5.162, 12.706, 24.879], [-3.298, 10.844, 24.727], [-1.448, -0.43, 25.975], [0.472, 1.429, 23.678], [-1.483, 1.448, 24.738], [0.414, -0.425, 24.858], [-1.46, 3.361, 25.9], [0.521, 5.169, 23.563], [-1.407, 5.197, 24.693], [0.453, 3.292, 24.803], [-1.373, 7.034, 25.933], [0.443, 8.972, 23.545], [-1.433, 8.962, 24.836], [0.447, 7.084, 24.676], [-1.425, 10.825, 25.98], [0.467, 12.66, 23.677], [-1.436, 12.702, 24.735], [0.444, 10.838, 24.852], [0.014, -0.086, 20.935], [1.95, 7.434, 21.015], [-1.201, 4.324, 20.961], [-4.327, 1.209, 20.778], [-7.473, -1.914, 20.743], [0.676, 11.833, 20.782], [-2.446, 8.712, 20.774], [-5.55, 5.615, 20.931], [-8.746, 2.518, 21.007], [-11.905, -0.643, 21.003], [-6.84, 9.957, 20.77], [-9.957, 6.828, 20.957], [-3.735, 3.736, 19.808], [-1.851, 11.241, 19.831], [-4.986, 8.101, 19.815], [-8.101, 4.986, 19.801], [-11.226, 1.839, 19.786], [-6.882, 0.627, 19.837], [-10.013, -2.506, 19.833], [-9.37, 9.368, 19.812], [-12.474, 6.214, 19.848], [-0.581, 6.843, 19.847], [-14.373, -1.287, 19.802], [-2.471, -0.643, 19.819], [-1.877, 1.877, 18.798], [0.0, 9.387, 18.798], [-3.129, 6.258, 18.798], [-6.258, 3.129, 18.798], [-9.387, 0.0, 18.798], [-5.006, -1.252, 18.798], [-4.381, 10.639, 18.798], [-7.51, 7.51, 18.798], [-10.639, 4.381, 18.798], [1.252, 5.006, 18.798], [-12.516, -3.129, 18.798], [-11.89, 8.761, 18.798], [-9.387, 9.387, 16.92], [-11.265, 1.877, 16.92], [0.626, 2.503, 16.92], [-2.503, -0.626, 16.92], [-1.877, 11.265, 16.92], [2.503, 10.013, 16.92], [-0.626, 6.884, 16.92], [-3.755, 3.755, 16.92], [-6.884, 0.626, 16.92], [-10.013, -2.503, 16.92], [-5.006, 8.136, 16.92], [-8.136, 5.006, 16.92], [-1.877, 1.877, 15.894], [0.0, 9.387, 15.894], [-3.129, 6.258, 15.894], [-6.258, 3.129, 15.894], [-9.387, 0.0, 15.894], [-5.006, -1.252, 15.894], [-4.381, 10.639, 15.894], [-7.51, 7.51, 15.894], [-10.639, 4.381, 15.894], [1.252, 5.006, 15.894], [-12.516, -3.129, 15.894], [-11.89, 8.761, 15.894], [0.0, 0.0, 14.822], [1.877, 7.51, 14.822], [-1.252, 4.381, 14.822], [-4.381, 1.252, 14.822], [-7.51, -1.877, 14.822], [0.626, 11.89, 14.822], [-2.503, 8.761, 14.822], [-5.632, 5.632, 14.822], [-8.761, 2.503, 14.822], [-11.89, -0.626, 14.822], [-6.884, 10.013, 14.822], [-10.013, 6.884, 14.822], [-7.51, 7.51, 13.006], [-9.387, 0.0, 13.006], [-8.761, 11.89, 13.006], [3.129, 12.516, 13.006], [0.0, 9.387, 13.006], [-10.639, 4.381, 13.006], [1.252, 5.006, 13.006], [-1.877, 1.877, 13.006], [-5.006, -1.252, 13.006], [-4.381, 10.639, 13.006], [-3.129, 6.258, 13.006], [-6.258, 3.129, 13.006], [0.0, 0.0, 11.944], [1.877, 7.51, 11.944], [-1.252, 4.381, 11.944], [-4.381, 1.252, 11.944], [-7.51, -1.877, 11.944], [0.626, 11.89, 11.944], [-2.503, 8.761, 11.944], [-5.632, 5.632, 11.944], [-8.761, 2.503, 11.944], [-11.89, -0.626, 11.944], [-6.884, 10.013, 11.944], [-10.013, 6.884, 11.944], [-9.387, 9.387, 10.883], [-11.265, 1.877, 10.883], [0.626, 2.503, 10.883], [-2.503, -0.626, 10.883], [-1.877, 11.265, 10.883], [2.503, 10.013, 10.883], [-0.626, 6.884, 10.883], [-3.755, 3.755, 10.883], [-6.884, 0.626, 10.883], [-10.013, -2.503, 10.883], [-5.006, 8.136, 10.883], [-8.136, 5.006, 10.883], [-5.632, 5.632, 9.05], [-7.51, -1.877, 9.05], [-6.884, 10.013, 9.05], [-10.013, 6.884, 9.05], [1.877, 7.51, 9.05], [-8.761, 2.503, 9.05], [-11.89, -0.626, 9.05], [0.0, 0.0, 9.05], [0.626, 11.89, 9.05], [-2.503, 8.761, 9.05], [-1.252, 4.381, 9.05], [-4.381, 1.252, 9.05], [-9.387, 9.387, 7.934], [-11.265, 1.877, 7.934], [0.626, 2.503, 7.934], [-2.503, -0.626, 7.934], [-1.877, 11.265, 7.934], [2.503, 10.013, 7.934], [-0.626, 6.884, 7.934], [-3.755, 3.755, 7.934], [-6.884, 0.626, 7.934], [-10.013, -2.503, 7.934], [-5.006, 8.136, 7.934], [-8.136, 5.006, 7.934], [-7.51, 7.51, 7.0], [-9.387, 0.0, 7.0], [-8.761, 11.89, 7.0], [3.129, 12.516, 7.0], [0.0, 9.387, 7.0], [-10.639, 4.381, 7.0], [1.252, 5.006, 7.0], [-1.877, 1.877, 7.0], [-5.006, -1.252, 7.0], [-4.381, 10.639, 7.0], [-3.129, 6.258, 7.0], [-6.258, 3.129, 7.0]]}, "structure_after_dft": {"cell_A": [[3.755, 15.019, 0.0], [-15.019, -3.755, 0.0], [0.0, 0.0, 33.12]], "symbols": ["Sn", "Sn", "O", "O", "Sn", "Sn", "O", "O", "Sn", "Sn", "O", "O", "Sn", "Sn", "O", "O", "Sn", "Sn", "O", "O", "Sn", "Sn", "O", "O", "Sn", "Sn", "O", "O", "Sn", "Sn", "O", "O", "Sn", "Sn", "O", "O", "Sn", "Sn", "O", "O", "Sn", "Sn", "O", "O", "Sn", "Sn", "O", "O", "Sn", "Sn", "O", "O", "Sn", "Sn", "O", "O", "Sn", "Sn", "O", "O", "In", "In", "In", "In", "In", "In", "In", "In", "In", "In", "In", "In", "Au", "Au", "Au", "Au", "Au", "Au", "Au", "Au", "Au", "Au", "Au", "Au", "In", "In", "In", "In", "In", "In", "In", "In", "In", "In", "In", "In", "In", "In", "In", "In", "In", "In", "In", "In", "In", "In", "In", "In", "Au", "Au", "Au", "Au", "Au", "Au", "Au", "Au", "Au", "Au", "Au", "Au", "In", "In", "In", "In", "In", "In", "In", "In", "In", "In", "In", "In", "In", "In", "In", "In", "In", "In", "In", "In", "In", "In", "In", "In", "Au", "Au", "Au", "Au", "Au", "Au", "Au", "Au", "Au", "Au", "Au", "Au", "In", "In", "In", "In", "In", "In", "In", "In", "In", "In", "In", "In", "In", "In", "In", "In", "In", "In", "In", "In", "In", "In", "In", "In", "Au", "Au", "Au", "Au", "Au", "Au", "Au", "Au", "Au", "Au", "Au", "Au", "In", "In", "In", "In", "In", "In", "In", "In", "In", "In", "In", "In"], "positions_A": [[-12.675, -0.498, 25.943], [-10.67, 1.296, 23.602], [-12.586, 1.332, 24.75], [-10.706, -0.568, 24.908], [-12.621, 3.247, 25.839], [-10.741, 5.03, 23.419], [-12.61, 5.111, 24.62], [-10.709, 3.212, 24.745], [-12.55, 6.93, 25.878], [-10.909, 8.933, 23.427], [-12.682, 8.896, 24.832], [-10.79, 7.02, 24.561], [-8.847, -0.518, 26.055], [-7.012, 1.393, 23.643], [-8.802, 1.341, 24.907], [-6.951, -0.543, 24.84], [-8.876, 3.306, 25.939], [-7.043, 5.188, 23.554], [-8.874, 5.166, 24.723], [-6.98, 3.302, 24.731], [-8.985, 7.103, 25.766], [-7.054, 9.028, 23.569], [-9.023, 9.042, 24.527], [-7.114, 7.179, 24.61], [-9.016, 10.771, 25.897], [-7.003, 12.66, 23.648], [-8.911, 12.627, 24.733], [-7.015, 10.736, 24.89], [-5.079, -0.496, 25.964], [-3.381, 1.438, 23.566], [-5.092, 1.404, 24.885], [-3.285, -0.503, 24.619], [-5.123, 3.402, 25.894], [-3.284, 5.292, 23.426], [-5.236, 5.295, 24.75], [-3.394, 3.407, 24.526], [-5.197, 7.1, 25.886], [-3.165, 8.877, 23.674], [-5.113, 8.925, 24.616], [-3.243, 7.063, 24.839], [-5.115, 10.72, 25.968], [-3.241, 12.64, 23.717], [-5.065, 12.598, 24.858], [-3.194, 10.738, 24.764], [-1.454, -0.419, 25.885], [0.463, 1.425, 23.555], [-1.533, 1.494, 24.61], [0.355, -0.379, 24.756], [-1.457, 3.366, 25.767], [0.617, 5.117, 23.421], [-1.37, 5.169, 24.561], [0.482, 3.252, 24.732], [-1.278, 6.929, 25.879], [0.515, 8.886, 23.491], [-1.332, 8.862, 24.837], [0.538, 6.988, 24.613], [-1.313, 10.715, 25.992], [0.519, 12.572, 23.672], [-1.343, 12.598, 24.77], [0.538, 10.739, 24.833], [0.031, -0.094, 20.828], [1.961, 7.427, 20.974], [-1.222, 4.327, 20.902], [-4.327, 1.217, 20.724], [-7.456, -1.931, 20.742], [0.668, 11.831, 20.758], [-2.445, 8.72, 20.757], [-5.537, 5.602, 20.827], [-8.801, 2.542, 20.994], [-11.931, -0.586, 20.998], [-6.848, 9.959, 20.722], [-9.959, 6.857, 20.9], [-3.73, 3.728, 19.748], [-1.848, 11.235, 19.777], [-4.982, 8.103, 19.777], [-8.114, 4.979, 19.754], [-11.244, 1.855, 19.732], [-6.884, 0.618, 19.812], [-10.005, -2.503, 19.813], [-9.359, 9.363, 19.748], [-12.484, 6.22, 19.797], [-0.588, 6.853, 19.798], [-14.366, -1.274, 19.752], [-2.47, -0.651, 19.778], [-1.877, 1.877, 18.804], [0.0, 9.387, 18.804], [-3.129, 6.258, 18.804], [-6.258, 3.129, 18.804], [-9.387, 0.0, 18.804], [-5.006, -1.252, 18.804], [-4.381, 10.639, 18.804], [-7.51, 7.51, 18.804], [-10.639, 4.381, 18.804], [1.252, 5.006, 18.804], [-12.516, -3.129, 18.804], [-11.89, 8.761, 18.804], [-9.387, 9.387, 16.922], [-11.265, 1.877, 16.922], [0.626, 2.503, 16.922], [-2.503, -0.626, 16.922], [-1.877, 11.265, 16.922], [2.503, 10.013, 16.922], [-0.626, 6.884, 16.922], [-3.755, 3.755, 16.922], [-6.884, 0.626, 16.922], [-10.013, -2.503, 16.922], [-5.006, 8.136, 16.922], [-8.136, 5.006, 16.922], [-1.877, 1.877, 15.912], [0.0, 9.387, 15.912], [-3.129, 6.258, 15.912], [-6.258, 3.129, 15.912], [-9.387, 0.0, 15.912], [-5.006, -1.252, 15.912], [-4.381, 10.639, 15.912], [-7.51, 7.51, 15.912], [-10.639, 4.381, 15.912], [1.252, 5.006, 15.912], [-12.516, -3.129, 15.912], [-11.89, 8.761, 15.912], [0.0, 0.0, 14.879], [1.877, 7.51, 14.879], [-1.252, 4.381, 14.879], [-4.381, 1.252, 14.879], [-7.51, -1.877, 14.879], [0.626, 11.89, 14.879], [-2.503, 8.761, 14.879], [-5.632, 5.632, 14.879], [-8.761, 2.503, 14.879], [-11.89, -0.626, 14.879], [-6.884, 10.013, 14.879], [-10.013, 6.884, 14.879], [-7.51, 7.51, 13.022], [-9.387, 0.0, 13.022], [-8.761, 11.89, 13.022], [3.129, 12.516, 13.022], [0.0, 9.387, 13.022], [-10.639, 4.381, 13.022], [1.252, 5.006, 13.022], [-1.877, 1.877, 13.022], [-5.006, -1.252, 13.022], [-4.381, 10.639, 13.022], [-3.129, 6.258, 13.022], [-6.258, 3.129, 13.022], [0.0, 0.0, 12.014], [1.877, 7.51, 12.014], [-1.252, 4.381, 12.014], [-4.381, 1.252, 12.014], [-7.51, -1.877, 12.014], [0.626, 11.89, 12.014], [-2.503, 8.761, 12.014], [-5.632, 5.632, 12.014], [-8.761, 2.503, 12.014], [-11.89, -0.626, 12.014], [-6.884, 10.013, 12.014], [-10.013, 6.884, 12.014], [-9.387, 9.387, 10.945], [-11.265, 1.877, 10.945], [0.626, 2.503, 10.945], [-2.503, -0.626, 10.945], [-1.877, 11.265, 10.945], [2.503, 10.013, 10.945], [-0.626, 6.884, 10.945], [-3.755, 3.755, 10.945], [-6.884, 0.626, 10.945], [-10.013, -2.503, 10.945], [-5.006, 8.136, 10.945], [-8.136, 5.006, 10.945], [-5.632, 5.632, 9.133], [-7.51, -1.877, 9.133], [-6.884, 10.013, 9.133], [-10.013, 6.884, 9.133], [1.877, 7.51, 9.133], [-8.761, 2.503, 9.133], [-11.89, -0.626, 9.133], [0.0, 0.0, 9.133], [0.626, 11.89, 9.133], [-2.503, 8.761, 9.133], [-1.252, 4.381, 9.133], [-4.381, 1.252, 9.133], [-9.387, 9.387, 8.073], [-11.265, 1.877, 8.073], [0.626, 2.503, 8.073], [-2.503, -0.626, 8.073], [-1.877, 11.265, 8.073], [2.503, 10.013, 8.073], [-0.626, 6.884, 8.073], [-3.755, 3.755, 8.073], [-6.884, 0.626, 8.073], [-10.013, -2.503, 8.073], [-5.006, 8.136, 8.073], [-8.136, 5.006, 8.073], [-7.51, 7.51, 7.037], [-9.387, 0.0, 7.037], [-8.761, 11.89, 7.037], [3.129, 12.516, 7.037], [0.0, 9.387, 7.037], [-10.639, 4.381, 7.037], [1.252, 5.006, 7.037], [-1.877, 1.877, 7.037], [-5.006, -1.252, 7.037], [-4.381, 10.639, 7.037], [-3.129, 6.258, 7.037], [-6.258, 3.129, 7.037]]}}], "notes_on_the_results": {"notes": ["some of the sheet's atoms lie about a bond's length from the contact's, so mixed states may lie in its gap"]}, "run_times": ["starting structure from the learned potential PET-MAD, 2 runs (168 to 204 atoms): 106 to 112 s each on 16 vCPUs (AMD EPYC).", "r²SCAN+rVV10 relaxation in our DFT code, 2 runs (168 to 204 atoms): 1,897 to 4,449 s each on 60 vCPUs (Intel Xeon).", "r²SCAN+rVV10 single point in our DFT code, 2 runs (168 to 204 atoms): 417 to 442 s each on 60 vCPUs (AMD EPYC, Intel Xeon).", "r²SCAN+rVV10 single points on the whole and its two parts in our DFT code, 2 runs (168 to 204 atoms): 1,038 to 1,054 s each on 60 vCPUs (Intel Xeon)."]}